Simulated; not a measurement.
{"formula": "PdRhF6", "space_group": "R-3", "property": "electronic permittivity and Born charges", "method": {"name": "HSE06 perturbation theory, with the ions held, on the structure from r²SCAN, in its magnetic order and averaged over that order's domains", "program": "dft", "known_error": "In our tests of HSE06 on 15 magnetic insulators, beside four in which it gave no value or didn't finish, the electronic permittivity was typically 6% from the measured one, and no crystal's mean error was much over 10%, except in two compounds of Eu, whose values were 20 and 51% too high, but no tested crystal had a moment on a 4d or 5d metal."}, "notes": ["The indices and the reflectance, at normal incidence, hold well below the gap and above the vibrations, and the polarisability is by Clausius and Mossotti's relation. A single permittivity is a mean over directions, and the single index and the reflectance follow from the mean electronic permittivity. The principal indices are listed lowest first, and the birefringence is their spread.", "Tensors have x along a and y in the plane of a and b, and a Born tensor is that of the atom at its site's listed position, with a row for each direction of the field.", "The structure's stability wasn't tested in HSE06.", "The remaining notes are on the crystal's structure and ground state.", "r²SCAN can choose the wrong magnetic order, or give one to a crystal that really has none."], "caution": "Some of these results are doubtful; see the notes after them.", "structure": {"cell": {"a": 4.931, "c": 13.945}, "sites": [["Pd", "3a", 0, 0, 0], ["Rh", "3b", 0, 0, 0.5], ["F", "18f", 0.0118, 0.341, 0.2477]], "relaxed_in": "r²SCAN", "starting_structure": "a calculated one from the Open Quantum Materials Database"}, "values": {"electronic_permittivity": 5.0, "refractive_index": 2.24, "principal_refractive_indices": [2.185, 2.185, 2.338], "birefringence": 0.153, "reflectance_below_the_gap": 0.146, "electronic_polarisability_Å3_per_formula_unit": 13.4, "electronic_permittivity_tensor": [[4.77, 0, 0], [0, 4.77, 0], [0, 0, 5.47]], "born_charges_e": [{"site": "Pd", "mean": 3.67, "tensor": [[3.48, -0.43, 0], [0.43, 3.48, 0], [0, 0, 4.05]]}, {"site": "Rh", "mean": 2.46, "tensor": [[2.33, 1.17, 0], [-1.17, 2.33, 0], [0, 0, 2.71]]}, {"site": "F", "mean": -1.02, "tensor": [[-1.15, -0.7, 0.89], [-0.46, -0.79, 0.48], [0.77, 0.68, -1.13]]}]}, "ground_state": {"method": "r²SCAN", "program": "dft", "energy_above_hull_meV_per_atom": 14, "magnetic_order": "antiferromagnetic"}, "notes_on_the_results": {"notes": ["Where the gap without exact exchange is narrow or closed, as it is here, HSE06's electronic permittivity can be far off.", "The remaining notes are on the crystal's structure and ground state.", "In its magnetic order, a distortion strains the crystal by up to 2.8% and shifts atoms by up to 0.05 Å, which is averaged out in the structure that is given.", "Without a U, the gap in r²SCAN of a compound with moments on an open d shell can be several times too narrow."]}, "run_times": {"this_property": ["HSE06 single point (16 atoms, 48 k-points, spin-polarised): 53 s on 16 vCPUs (Intel Xeon).", "HSE06 DFPT permittivity and Born charges with their ground state (16 atoms, 48 k-points, further k-points of its own for the field's response, spin-polarised): 10 min on 32 vCPUs (Intel Xeon).", "Together these used 5.6 vCPU-hours."]}}